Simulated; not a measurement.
{"formula": "Ca3As2F", "space_group": "C2/c", "property": "spin–orbit splittings at the band edges", "method": {"name": "r²SCAN with spin–orbit coupling", "program": "dft", "known_error": "In our tests on 11 semiconductors with no atom heavier than tellurium, r²SCAN's split-off energies were typically 5% under the measured ones (in Carrier and Wei, arXiv:cond-mat/0403409), while its gaps are usually too narrow, and its spin splittings have had only one test against measurement (Sakano et al., arXiv:1205.3005)."}, "notes": ["The bands, and so the gap, were made self-consistent with spin–orbit coupling, with no atom moved.", "The crystal has an inversion, which with time reversal keeps every level twofold, so no band's spins are split.", "Coordinates of k are in the reciprocal axes of the conventional cell."], "values": {"r²SCAN_gap_without_the_coupling_eV": 1.03, "r²SCAN_gap_with_the_coupling_eV": 1.02, "valence_top_at": "Γ", "conduction_bottom_at": "near k = (0.5, 0, −0.5)", "valence_spin_splitting_meV": 0, "valence_spin_splitting_coefficient_α_eV_Å": 0, "conduction_spin_splitting_meV": 0, "conduction_spin_splitting_coefficient_α_eV_Å": 0}, "structure": {"cell": {"a": 6.068, "b": 13.716, "c": 13.84, "beta": 99.65}, "sites": [["Ca", "4e", 0, 0.002, 0.25], ["Ca", "4e", 0, 0.3897, 0.25], ["Ca", "8f", 0.188, 0.3145, 0.8742], ["Ca", "8f", 0.241, 0.086, 0.5194], ["As", "8f", 0.1618, 0.1991, 0.3231], ["As", "8f", 0.2393, 0.1053, 0.9251], ["F", "8f", 0.2139, 0.4968, 0.8359]], "relaxed_in": "r²SCAN", "starting_structure": "a calculated one from the Alexandria database"}, "ground_state": {"method": "r²SCAN", "program": "dft", "energy_above_hull_meV_per_atom": 66, "magnetic_order": "none"}, "notes_on_the_results": {"notes": ["Without the coupling, neither edge is a threefold level that lies clear of the other bands, so no split-off energy is given.", "The remaining notes are on the crystal's structure and ground state.", "At its size, the gap in r²SCAN is typically 20 to 40% too narrow, by our tests, and can be under half the real one."]}, "run_times": {"this_property": ["r²SCAN+SOC single point with band energies (24 atoms, 24 k-points, with a search for the band edges over many further k-points): 37 s on 16 vCPUs (AMD EPYC)."]}}